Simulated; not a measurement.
{"formula": "CaPbVCl6", "space_group": "P-31c", "property": "magnetocrystalline anisotropy and orbital moments", "method": {"name": "r²SCAN with spin–orbit coupling, in the projected form, by second variation", "program": "dft", "known_error": "On insulators with first-row d³ or high-spin d⁵ ions in our tests, it missed the measured anisotropy by up to 0.35 meV per magnetic atom. On eight of those in the DFT code, second variation missed by up to 0.13 meV, which was half of that crystal's measured value, and gave the wrong sign for one with a tiny anisotropy. r²SCAN has no unique form for spins that can tilt. On 60 random magnets with small cells, in the DFT code but with older PAW data and coarser k-meshes, the spin–orbit part in its multicollinear form, which we trust less, differed from the projected form's by a median of 21%, and had the other sign for 6. In the projected form, second variation came within 10% of self-consistent runs for 56 of the 58 of those that had both."}, "notes": ["These values belong to the calculated collinear order, which may well not be the real one, and another order would have others.", "Spin–orbit coupling is added to the collinear state by second variation. In r²SCAN the spin moments within atomic spheres are V ±2.47 μB. This calculation leaves out the U, so its moments and gap differ from the ground state's. Without spin–orbit coupling, and on a rough k-mesh, the gap is about 2.3 eV.", "With so heavy an element, second variation can be a third off a self-consistent result.", "The anisotropy is for 0 K, and includes the dipolar energy. We haven't tested the orbital moments against measurements.", "The remaining notes are on the crystal's structure and ground state.", "In our tests on five chlorides and bromides, the gap in r²SCAN with a U was up to 1.5 eV too narrow.", "With spin–orbit coupling a gap in r²SCAN+U+rVV10 is usually too narrow, so it needn't be nearer the real one than the gap without.", "r²SCAN+U+rVV10 can choose the wrong magnetic order, or give one to a crystal that really has none."], "caution": "Some of these results are doubtful; see the notes after them.", "structure": {"cell": {"a": 6.719, "c": 12.225}, "sites": [["Ca", "2c", "1/3", "2/3", 0.25], ["Pb", "2b", 0, 0, 0], ["V", "2d", "2/3", "1/3", 0.25], ["Cl", "12i", 0.0243, 0.3701, 0.631]], "relaxed_in": "r²SCAN+U+rVV10 (U = 1 eV on V)", "starting_structure": "a calculated one from the Alexandria database"}, "values": {"anisotropy_constant_MJ_per_m3": -0.035, "anisotropy_energy_meV_per_magnetic_atom": -0.052, "easy_plane_at_right_angles_to": "c", "direction_is_clear_of_the_known_error": false, "orbital_moments_μB": {"spins along c": {"V": -0.035}, "spins along [1 −1 0]": {"V": -0.034}}}, "ground_state": {"method": "r²SCAN+U+rVV10", "program": "dft", "energy_above_hull_meV_per_atom": 39, "magnetic_order": "antiferromagnetic", "kind_of_order_is_decided_in_this_method": false}, "notes_on_the_results": {"notes": ["In the calculated order, spins are parallel out to 6.72 Å, and opposed in all of the V–V pairs at 7.24 Å and in all at 9.88 Å. The real crystal's pattern can be another.", "The spins come out lying in the plane at right angles to c. Along c they cost 0.052 meV per magnetic atom more, so K = −0.0345 MJ/m³. In our tests on insulators semilocal functionals have missed by as much as this K, so which direction is easiest is in some doubt.", "In meV per magnetic atom, the energy along [1 −1 0] less that along c is made of −0.0392 from spin–orbit coupling in second variation and −0.0123 from the dipolar fields between the atoms (without a sample's shape). Half the change in each element's spin–orbit energy is Ca −0.0001, Pb −0.0297, V −0.0159, Cl −0.0042. That splits what two elements cause together equally between them, and would add up to the first part if second order were exact.", "Orbital moments are means over a site's atoms, projected on orthogonalised (Löwdin) atomic orbitals, in second variation, and positive where parallel to the atom's spin.", "The dipolar part is summed over the spin density of the run without spin–orbit coupling. It leaves out each atom's field on itself, taking an atom to be all the points that lie nearest to it. With touching spheres as the atoms, it would be −0.0126 meV per magnetic atom, in place of −0.0123.", "In its projected form, r²SCAN sees the spin density only along the direction that is being tested, so a tilt of the spins away from that direction has no exchange field.", "The finest k-mesh has 256 points, with a smearing of 0.05 eV. The directions are compared by their free energies at that smearing. The PAW data and the cutoff, of 429 eV, are the defaults of the DFT code.", "The remaining notes are on the crystal's structure and ground state.", "The magnetic order is undecided, since the lowest states are too close to rank with confidence.", "The gap depends on the order: in r²SCAN+U+rVV10 and on the same k-points, another state, with a net moment of 3.0 μB per formula unit, has a gap that is 0.21 eV narrower."]}, "run_times": {"this_property": ["r²SCAN single point (18 atoms, 32 k-points, spin-polarised): 29 s on 4 vCPUs (Intel Xeon).", "NumPy and SciPy, dipolar sum over the spin density: 28 s on 4 vCPUs (Intel Xeon).", "r²SCAN single point with force-theorem magnetic anisotropy, continued from the converged state, 2 runs (18 atoms, 32 k-points, spin-polarised): 64 s and 3.2 min (256-point k-mesh for the non-self-consistent bands) on 4 vCPUs (Intel Xeon).", "Together these used 21 vCPU-minutes."]}}